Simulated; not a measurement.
{"formula": "SiC", "crystal": "3C-SiC", "space_group": "F-43m", "property": "how much a point defect lowers the lattice thermal conductivity", "of": {"defect": "H on C's site", "site": "4c (0.25, 0.25, 0.25)", "charge": 3, "unpaired_electrons": 0, "guest's_distance_from_that_site_in_r²SCAN_Å": 0.28, "masses_amu": {"H": 1.0, "C": 12.0}, "1e20_per_cm3_as_percent_of_the_atoms": 0.1}, "series": ["Defects on C's site in 3C-SiC, at a charge of +3, as scatterers of heat", "H on C's site in 3C-SiC, at each charge, as a scatterer of heat", "H on C's site in different crystals, at a charge of +3, as a scatterer of heat"], "method": {"programs": "VASP 6.6.1 for the forces, phono3py 4.13 for three-phonon scattering and the Boltzmann equation, FourPhonon 1.3 for four-phonon scattering, and our own scripts for the sum over the three lowest branches, isotope scattering (by Tamura's formula), relaxations, force constants and T-matrix", "steps": ["The defect's spin and starting structure were taken from a separate search of ours in VASP, among several structures. By that search's energies in r²SCAN, set against HSE06's band edges, this is its stable charge for Fermi levels from 0 to 0.94 eV above the valence-band top, in a gap of 2.23 eV.", "It was relaxed in r²SCAN in supercells of 64 and 216 sites, and from r²SCAN's structure in HSE06 and in PBEsol in 64, each at that method's own lattice constants, in a uniform background charge. Since one k-point can distort a defect in the small supercell, r²SCAN relaxed it there with 4 symmetric ones, and the force that one alone then leaves was taken out of the other two methods' relaxations. Its distances and stretching constants are given for the large supercell in r²SCAN, and for the small one in the other two.", "In each of those, force constants were calculated for the guest and its first neighbours, and for any far-moved or spin-bearing atoms and their neighbours, by moves of ±0.02 Å, with symmetry used for equivalent atoms. In r²SCAN's small supercell that was done for the nearest 17 atoms, out to about the second neighbours, and every method takes the outer ones' part from there. HSE06 and PBEsol take the change from the small supercell to the large one from r²SCAN. Further out, to about 8 Å, the change in the force constants comes from the defect's strain and the pure crystal's third-order constants.", "Each phonon's rate of scattering is the T-matrix's, which holds to all orders for one defect in an endless crystal (after Mingo and others, 2010). It's averaged over the defect's orientations, multiplied by the concentration, and added to the phonon's other rates. A rate that is given for a frequency is a weighted mean over the phonons within about 12% of it, each scaled to it as the fourth power (or within about 20% and as the square, for the pure crystal's). So near a sharp resonance it can be far from the rate at that very frequency. Mass and bonds interfere, so their separate parts don't add up to the whole. A resonance here is a frequency at which one scattering channel's phase shift rises through an odd multiple of π/2, where that channel scatters as strongly as it can. It may be sharp or very broad, and is counted only if the shift goes on by at least 0.1π before it falls back. The shifts are found with the crystal's spectrum smoothed over about 0.2% of its highest frequency, so a resonance that needs a sharper feature of that spectrum, such as a flat band's edge, isn't counted. In 200 tests on coarser grids of frequencies and wavevectors, 96% gave the same result within 3%. In the others the lowest resonance moved by up to 60%, or was found on only one grid.", "The pure crystal was relaxed in each method, at 0 K and with no thermal expansion. HSE06's was relaxed in r²SCAN with the hybrid's change in the forces and stress added, as found in a supercell of 64 atoms.", "Its harmonic force constants come from moving each atom by ±0.02 Å, in r²SCAN in a supercell of 216 atoms. HSE06's and PBEsol's are those, plus the method's own difference from r²SCAN in 64 atoms. Each supercell has one k-point, away from Γ, and a cutoff of 420 eV. The dipoles' long-range part has VASP's Born charges in PBEsol, and the electronic permittivity in r²SCAN from our DFT code. It's multiplied by 1.02 in HSE06 and 0.92 in PBEsol, as fitted to their distant force constants.", "Its third- and fourth-order constants were fitted to the forces in small, randomly shaken supercells, in r²SCAN and in PBEsol. HSE06 has no fit of its own. It takes r²SCAN's, with the third order multiplied by 1.02, the ratio of the two methods' cubic forces in one shaken supercell.", "The conductivity is the lattice's alone, with three-phonon, four-phonon and natural isotope scattering, and is a mean over directions unless one is named. Relaxation times were summed over a mesh of 29,791 wavevectors, except in the three lowest branches, which our own script summed over 6,000 distinct ones that crowd towards Γ. There the three- and four-phonon rates are interpolated, with the three-phonon ones near Γ calculated on meshes two and four times as fine. For longer waves than were calculated, both are taken to fall as the square of the frequency. What the full solution of the Boltzmann equation adds to the relaxation times' result was taken from a mesh of 9,261 wavevectors, and the tunnelling between branches was added."], "known_error": "This method missed our pass mark against measurements at 300 K. For 11 impurities that give few free carriers, r²SCAN's added thermal resistivity is typically off by a factor of 1.6, either way, where the mark was 1.5. The worst three are off by 2.5 to 3, and the conductivity itself typically by 22%. Of 21 pairs of their samples that differ clearly, 15 are in the right order. A twelfth impurity gave no result. It's much worse for dopants that give free carriers. For five in Si, 3C-SiC and GaN, the measured added resistivity is typically four times r²SCAN's, and can be far more, probably because the carriers' own scattering is left out. So these values aren't those of a crystal with that many free carriers. The change in the force constants is cut off beyond the nearest atoms, in every method alike. Against r²SCAN's own forces for a frozen sound wave, on ten dopants, that put the bonds' part of the scattering off by about 10% in the middle of the acoustic band, and by a typical factor of 1.5 (2.7 at worst) at the lowest frequencies tested, either way. Against published calculations of 12 defects, r²SCAN's added resistivity is within 40% for nine. For three shallow dopants it's about two to four times smaller than theirs, which we haven't explained."}, "results": {"r²SCAN": {"mean_conductivity_at_300_K_without_free_carriers_W_per_m_K": {"pure": 477, "1e17 per cm³": 474, "1e18 per cm³": 448, "1e19 per cm³": 339, "1e20 per cm³": 153, "1e21 per cm³": 40.2}, "defects_per_cm3_that_lower_it_by": {"a tenth": 1.9e+18, "half": 3.5e+19}, "with_1e20_defects_per_cm3": {"fall_at_300_K_percent": 68, "added_thermal_resistivity_at_300_K_m_K_per_kW": 4.4, "conductivity_at_300_K_with_part_of_the_scattering_W_per_m_K": {"the change of mass alone": 452, "the change of the bonds alone": 167}, "other_conductivities_W_per_m_K": {"at 200 K": {"pure": 921, "with_defects": 194}, "at 400 K": {"pure": 317, "with_defects": 128}, "at 600 K": {"pure": 190, "with_defects": 96.8}, "with boundaries that limit free paths to 20 nm, at 300 K": {"pure": 37.9, "with_defects": 28.5}, "with boundaries that limit free paths to 100 nm, at 300 K": {"pure": 115, "with_defects": 57.2}, "with boundaries that limit free paths to 1000 nm, at 300 K": {"pure": 282, "with_defects": 85.4}}, "below_which_half_of_the_heat_is_carried_by_relaxation_times_at_300_K": {"frequency_THz": {"pure": 5.7}, "free_path_nm": {"pure": 470}}, "mean_scattering_rates_of_phonons_at_300_K_per_ns": {"2 THz": {"by_the_defects": 1.9, "by_their_mass_alone": 0.0096, "by_their_bonds_alone": 3.1, "in_the_pure_crystal": 1.9}, "3 THz": {"by_the_defects": 18, "by_their_mass_alone": 0.049, "by_their_bonds_alone": 320, "in_the_pure_crystal": 9.2}, "4 THz": {"by_the_defects": 200, "by_their_mass_alone": 0.15, "by_their_bonds_alone": 50, "in_the_pure_crystal": 8.1}, "6 THz": {"by_the_defects": 190, "by_their_mass_alone": 0.77, "by_their_bonds_alone": 42, "in_the_pure_crystal": 25}, "8 THz": {"by_the_defects": 110, "by_their_mass_alone": 2.8, "by_their_bonds_alone": 140, "in_the_pure_crystal": 28}, "12 THz": {"by_the_defects": 100, "by_their_mass_alone": 6.0, "by_their_bonds_alone": 94, "in_the_pure_crystal": 100}}}, "lowest_resonance": {"frequency_THz": 4.6}, "the_guest's_neighbours": [{"to": "1 Si", "distance_Å": 1.77, "stretching_constant_eV_per_Å2": -0.1}, {"to": "3 Si", "distance_Å": 2.29, "stretching_constant_eV_per_Å2": -1.9}], "C's_neighbours_in_the_pure_crystal": [{"to": "4 Si", "distance_Å": 1.89, "stretching_constant_eV_per_Å2": 10.0}], "principal_stiffnesses_against_moving_that_atom_alone_eV_per_Å2": {"H": [1.6, 1.6, 2.8], "C in the pure crystal": [25.4, 25.4, 25.4]}}, "HSE06": {"mean_conductivity_at_300_K_without_free_carriers_W_per_m_K": {"pure": 517, "1e17 per cm³": 513, "1e18 per cm³": 484, "1e19 per cm³": 362, "1e20 per cm³": 164, "1e21 per cm³": 44.6}, "defects_per_cm3_that_lower_it_by": {"a tenth": 1.7e+18, "half": 3.3e+19}, "with_1e20_defects_per_cm3": {"fall_at_300_K_percent": 68, "added_thermal_resistivity_at_300_K_m_K_per_kW": 4.1, "conductivity_at_300_K_with_part_of_the_scattering_W_per_m_K": {"the change of mass alone": 487, "the change of the bonds alone": 177}, "other_conductivities_W_per_m_K": {"at 200 K": {"pure": 986, "with_defects": 211}, "at 400 K": {"pure": 344, "with_defects": 137}, "at 600 K": {"pure": 207, "with_defects": 103}, "with boundaries that limit free paths to 20 nm, at 300 K": {"pure": 39.1, "with_defects": 29.4}, "with boundaries that limit free paths to 100 nm, at 300 K": {"pure": 121, "with_defects": 59.8}, "with boundaries that limit free paths to 1000 nm, at 300 K": {"pure": 305, "with_defects": 90.9}}, "below_which_half_of_the_heat_is_carried_by_relaxation_times_at_300_K": {"frequency_THz": {"pure": 5.8}, "free_path_nm": {"pure": 510}}, "mean_scattering_rates_of_phonons_at_300_K_per_ns": {"2 THz": {"by_the_defects": 1.6, "by_their_mass_alone": 0.0097, "by_their_bonds_alone": 2.2, "in_the_pure_crystal": 1.9}, "3 THz": {"by_the_defects": 13, "by_their_mass_alone": 0.049, "by_their_bonds_alone": 91, "in_the_pure_crystal": 8.5}, "4 THz": {"by_the_defects": 130, "by_their_mass_alone": 0.15, "by_their_bonds_alone": 100, "in_the_pure_crystal": 7.4}, "6 THz": {"by_the_defects": 230, "by_their_mass_alone": 0.78, "by_their_bonds_alone": 25, "in_the_pure_crystal": 22}, "8 THz": {"by_the_defects": 100, "by_their_mass_alone": 2.9, "by_their_bonds_alone": 140, "in_the_pure_crystal": 28}, "12 THz": {"by_the_defects": 100, "by_their_mass_alone": 6.4, "by_their_bonds_alone": 94, "in_the_pure_crystal": 91}}}, "lowest_resonance": {"frequency_THz": 4.8}, "the_guest's_neighbours": [{"to": "1 Si", "stretching_constant_eV_per_Å2": -1.0}, {"to": "3 Si", "distance_Å": 2.25, "stretching_constant_eV_per_Å2": -2.0}], "C's_neighbours_in_the_pure_crystal": [{"to": "4 Si", "distance_Å": 1.88, "stretching_constant_eV_per_Å2": 10.5}], "principal_stiffnesses_against_moving_that_atom_alone_eV_per_Å2": {"H": [1.7, 1.7, 2.8], "C in the pure crystal": [26.1, 26.1, 26.1]}}, "PBEsol": {"no_result": "Its force constants in PBEsol, in the small supercell, leave one distortion unstable, but relaxing along that gained under 1 meV. So either its well is too flat for these force constants to resolve, or the single k-point has softened it, and no harmonic scattering rates can be given."}}, "structure": {"host": {"cell_in_Å": {"r²SCAN": {"a": 4.354}, "HSE06": {"a": 4.344}, "PBEsol": {"a": 4.358}}, "sites_in_r²SCAN": [["Si", "4a", 0.0, 0.0, 0.0], ["C", "4c", 0.25, 0.25, 0.25]], "starting_structure": "a measured one from the Crystallography Open Database"}, "the_guest's_place_in_r²SCAN_as_fractions_of_the_cell": [0.287, 0.213, 0.287], "nearby_atoms_in_r²SCAN_in_Å_from_the_guest_with_x_along_a_and_y_in_the_plane_of_a_and_b": [["H", 0.0, 0.0, 0.0], ["Si", 1.02, -1.02, 1.02], ["Si", -1.42, -1.11, -1.42], ["Si", 1.11, 1.42, -1.42], ["Si", -1.42, 1.42, 1.11], ["C", 2.01, 0.17, 2.01], ["C", -0.17, -2.01, 2.01], ["C", 2.01, -2.01, -0.17], ["C", 2.02, 2.34, -0.15], ["C", -2.34, -2.02, -0.15], ["C", -0.15, -2.02, -2.34], ["C", 2.02, 0.15, -2.34], ["C", -2.34, 0.15, 2.02], ["C", -0.15, 2.34, 2.02], ["C", -2.33, 0.17, -2.33], ["C", -0.17, 2.33, -2.33], ["C", -2.33, 2.33, -0.17]]}, "notes": {"on all the methods": ["These values are for this defect alone, spread at random, with no clusters or precipitates. The higher concentrations may be far more than the crystal can dissolve.", "A charged defect comes with free carriers or with other defects that balance its charge, and their own scattering is left out, as is any heat that carriers conduct. For a shallow dopant, the free carriers can scatter more than the dopant does.", "The charge's pull on the ions is included only within the supercell. In 16 tests in r²SCAN, carrying it on to 11 Å by Coulomb's law typically raised the added resistivity by about 10% (from −4 to +21%), so it's probably a little low here, unless other charges screen that pull. The rates at the lowest frequencies typically rose by half, and at most nearly threefold, while some others fell. In 56 more tests it moved the lowest resonance by over 10% in about a tenth, and at most by a factor of two.", "Spin–orbit coupling is left out.", "In r²SCAN, the added resistivity at 1e20 per cm³ changes by 7.3% without the finest mesh of wavevectors, by relaxation times, and by 4.2% if the second neighbours' own force constants come from the strain alone.", "In the small supercell, one k-point leaves a force of up to 0.15 eV/Å in r²SCAN on the structure that was relaxed with several. So the defect feels its periodic images strongly there, and the other methods' differences from r²SCAN are less sure.", "The pure crystal's own force constants and scattering rates were calculated once beforehand, in 93 core-hours, which the runs below leave out.", "VASP prints its BRMIX warning once in a charged cell's first, rough run, since that starts from neutral atoms' density. That one is harmless."], "on r²SCAN": ["The guest is held so loosely that it would move by 0.19 Å (root mean square) along its softest direction at 300 K, against 0.04 Å in the pure crystal. Harmonic force constants describe that poorly, so these values are rough.", "Left free, it lost some of the symmetry of r²SCAN's structure in the small supercell, but gained under 1 meV by that. The single k-point lacks that symmetry too and is the likely cause, so it was relaxed again with the symmetry held, and that is the structure used."], "on HSE06": ["The guest is held so loosely that it would move by 0.17 Å (root mean square) along its softest direction at 300 K, against 0.04 Å in the pure crystal. Harmonic force constants describe that poorly, so these values are rough.", "Left free, it lost some of the symmetry of r²SCAN's structure in the small supercell, but gained under 1 meV by that. The single k-point lacks that symmetry too and is the likely cause, so it was relaxed again with the symmetry held, and that is the structure used."]}, "run_times": ["r²SCAN relaxation in VASP, 3 runs (64 to 216 atoms): 577 to 709 s each on 32 vCPUs (AMD EPYC, Intel Xeon).", "r²SCAN relaxation in VASP (64 atoms): 40 s on 16 vCPUs (AMD EPYC).", "r²SCAN force constants in VASP (64 atoms): 496 s on 16 vCPUs (Intel Xeon).", "the change in the force constants, and the supercell's stability, 5 runs: 1 to 2 s each on 4 vCPUs (AMD EPYC).", "r²SCAN force constants in VASP, 3 runs (216 atoms): 579 to 930 s each on 32 vCPUs (AMD EPYC, Intel Xeon).", "the change in the force constants, matched between the supercells, 2 runs: 2 s each on 4 vCPUs (AMD EPYC).", "the T-matrix, and the Boltzmann equation in phono3py, 2 runs: 442 to 452 s each on 16 vCPUs (AMD EPYC).", "the scattering's phase shifts, for any resonances, 2 runs: 62 to 71 s each on 16 vCPUs (AMD EPYC, Intel Xeon).", "HSE06 relaxation in VASP, 2 runs (64 atoms): 163 to 276 s each on 16 vCPUs (AMD EPYC, Intel Xeon).", "HSE06 force constants in VASP (64 atoms): 1,005 s on 16 vCPUs (AMD EPYC).", "PBEsol relaxation in VASP, 3 runs (64 atoms): 44 to 114 s each on 16 vCPUs (Intel Xeon).", "PBEsol force constants in VASP, 2 runs (64 atoms): 148 to 152 s each on 16 vCPUs (AMD EPYC, Intel Xeon)."]}